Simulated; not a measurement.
{"formula": "LuSb2O4Cl", "space_group": "P4/mmm", "property": "band gap under pressure", "method": {"name": "r²SCAN, from cells of slightly less and more volume with the shape and atoms relaxed, at 0 K", "program": "dft", "known_error": "In our tests of r²SCAN on nine mostly stiff crystals without moments, the gap's dE/d ln V was on average 1.0 eV from the measured one and its dE/dP 7 meV per GPa, though a soft crystal's error per GPa can be many times that."}, "notes": ["The slopes leave out spin–orbit coupling, which can change them.", "The remaining notes are on the crystal's structure and ground state.", "The gap in r²SCAN is typically 20 to 30% too narrow, by our tests."], "structure": {"cell": {"a": 3.745, "c": 8.754}, "sites": [["Lu", "1a", 0, 0, 0], ["Sb", "2h", 0.5, 0.5, 0.2765], ["O", "4i", 0, 0.5, 0.1559], ["Cl", "1b", 0, 0, 0.5]], "relaxed_in": "r²SCAN", "starting_structure": "a calculated one from the Alexandria database"}, "values": {"gap_slope_with_pressure_meV_per_GPa": -21.3, "gap_slope_with_log_volume_eV": 1.65, "least_direct_gap_slope_with_log_volume_eV": 2.36, "hydrostatic_bulk_modulus_GPa": 77.7}, "ground_state": {"method": "r²SCAN", "program": "dft", "energy_above_hull_meV_per_atom": 0, "band_gap_eV": 1.31, "band_gap_with_spin_orbit_eV": 1.28, "magnetic_order": "none"}, "notes_on_the_results": {"notes": ["With 2% less and more volume (steps of 0.02 in ln V), and the shape and atoms relaxed, the pressure changes by +1.65 and −1.46 GPa, which is a bulk modulus of 77.7 GPa. Each 1% of volume changes a by 0.17% and c by 0.66%.", "The r²SCAN gap changes by −31 meV when squeezed and by +35 meV when stretched, so dE/d ln V is 1.65 eV and dE/dP is −21.3 meV per GPa.", "The least direct gap changes by −51 meV when squeezed and by +44 meV when stretched, so its dE/d ln V is 2.36 eV and its dE/dP is −30.4 meV per GPa."]}, "run_times": {"this_property": ["r²SCAN relaxation in a fixed cell, 5 runs (8 atoms, 294 k-points): from 13 s (1 step) to 39 s (4 steps) on 4 vCPUs (Intel Xeon), summing to 2.0 min.", "r²SCAN single point with band energies, 3 runs (8 atoms, 72 k-points, bands at 27 k-points): 10 to 11 s each on 4 vCPUs (Intel Xeon), summing to 31 s.", "Together these used 9.9 vCPU-minutes."]}}